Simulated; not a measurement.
{"formula": "BaCu2V2O8", "space_group": "P-1", "property": "refractive index and optical absorption", "method": {"name": "r²SCAN by independent particles, moved to HSE06's gap, without excitons, local fields, phonons or spin–orbit coupling", "program": "dft", "known_error": "We have no test on magnets, and in our tests on 54 other crystals with direct gaps over 1.2 eV, it missed the refractive index measured below the gap by 3% on average."}, "notes": ["The onsets share the error of HSE06's gap. In our tests on nine magnetic oxides of copper, HSE06's gap was always wider than the measured one, by 1.4 eV on average.", "Coordinates of k are in the reciprocal axes of the conventional cell.", "The remaining notes are on the crystal's structure and ground state.", "r²SCAN can choose the wrong magnetic order, or give one to a crystal that really has none."], "caution": "Some of these results are doubtful; see the notes after them.", "values": {"refractive_index_at_long_wavelengths": 2.05, "electronic_permittivity": 4.21, "refractive_index_at_589_nm": 2.11, "refractive_index_at_589_nm_by_polarisation": {"at 62° from a": 2.06, "at 24° from c": 2.1, "at 27° from b": 2.17}, "birefringence_at_long_wavelengths": 0.106, "birefringence_at_589_nm": 0.113, "abbe_number": 23, "onset_of_direct_absorption_at_1_per_μm_eV": 3.68, "onset_above_band_gap_eV": 0.04, "onset_of_direct_absorption_at_10_per_μm_eV": 3.69, "direct_absorption_at_589_nm_per_μm": 0, "efficiency_of_an_ideal_solar_cell_0.5_μm_thick_by_direct_absorption_percent": 0.6}, "structure": {"cell": {"a": 4.942, "b": 5.002, "c": 7.907, "alpha": 88.12, "beta": 73.25, "gamma": 64.84}, "sites": [["Ba", "1a", 0, 0, 0], ["Cu", "2i", 0.3359, 0.8238, 0.4855], ["V", "2i", 0.186, 0.4017, 0.272], ["O", "2i", 0.1498, 0.7519, 0.3197], ["O", "2i", 0.1777, 0.5979, 0.6551], ["O", "2i", 0.3026, 0.3364, 0.0525], ["O", "2i", 0.4648, 0.1083, 0.35]], "relaxed_in": "r²SCAN", "starting_structure": "a calculated one from the Open Quantum Materials Database"}, "ground_state": {"method": "r²SCAN", "program": "dft", "energy_above_hull_meV_per_atom": 17, "magnetic_order": "antiferromagnetic"}, "notes_on_the_results": {"notes": ["Every transition is moved up by 2.36 eV, which makes the least direct gap 3.68 eV, as in HSE06. The band gap in HSE06 is 3.64 eV, and without phonons nothing is absorbed between the two.", "The transition across r²SCAN's least direct gap, at a point near k = (0.2, −0.16, 0.15), is weak: its Kane energy 2|p|²/m is 0.07 eV, as a mean over polarisations. No transition at that point up to 3.0 eV higher has a mean Kane energy of 1 eV. But absorption is strong just above that gap, so the transition across the least direct gap doesn't describe the edge.", "Some polarisation reaches 1 per μm at 3.68 eV, and at 4.20 eV all of them do, a spread of 0.52 eV. The first polarisation lies at 52° from b and the last perpendicular to the ab plane, 89° apart. In between, the strongest absorption falls back to 1.4 per μm, at 4.08 eV.", "Up to 11 eV, the mean ε₂, smoothed by 0.1 eV, has 5 peaks, of which the lowest in energy and the most prominent are 1.3 at 3.8 eV, 2.1 at 4.2 eV, 5.8 at 8.4 eV and 5.2 at 10.1 eV.", "The shift exceeds the gap that it corrects, so the strength of the absorption near the edge is uncertain. Where that absorption is strong, the index is uncertain too, even at long wavelengths. In a magnet one shift for all transitions is crude, and those within an ion's own shell, which colour many such crystals, are missing.", "The remaining notes are on the crystal's structure and ground state.", "The crystal's relaxation began in space group R-3 with 13 atoms in the primitive cell, and didn't keep that symmetry.", "Another structure of this formula, a measured one (COD 2002467) in space group I-42d, lies 16 meV per atom below the crystal.", "Against the structure on which the magnetic orders were first compared, the lowest one's relaxation strains the crystal by up to 8.9% and shifts atoms by up to 0.26 Å.", "Without a U, the gap in r²SCAN of a compound with moments on an open d shell can be several times too narrow."]}, "run_times": {"this_property": ["HSE06 single point with band energies (13 atoms, 48 k-points, bands at 6 k-points, spin-polarised): 43 s on 16 vCPUs (AMD EPYC).", "r²SCAN single point with independent-particle optics (13 atoms, 224 k-points, 114 bands, k·p interpolation between the k-points, spin-polarised): 86 s on 16 vCPUs (AMD EPYC).", "r²SCAN single point with independent-particle optics (13 atoms, 224 k-points, 1 k-point for the optics, 32 empty bands, spin-polarised): 81 s on 16 vCPUs (AMD EPYC).", "Together these used 56 vCPU-minutes."]}}